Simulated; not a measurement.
{"film": "amorphous In₂O₃", "defect": "one H in an oxygen vacancy", "method": "Plane-wave PAW DFT in VASP 6.6.1, with the potentials In_d, Ga_d_GW, Zn, O and H, at 450 eV, in a periodic amorphous cell of about 72 metal atoms, made self-consistent at the one k-point (¼, ¼, ¼). Each run begins with a rough one in PBEsol, which in a charged cell gives a BRMIX warning, as it starts from neutral atoms. Every run is a single point at a structure that r²SCAN relaxed in our DFT code, in a cell that a learned potential had quenched. A defect's structure is a minimum from a search about one site. It needn't be the lowest there, nor its charge the stable one. The cell has one defect for about 100 O, and a uniform background cancels any charge. Its O are matched to the perfect film's by the least movement, which also names any vacant site, and a distance from the defect is from the nearest of that site and its H. r²SCAN and LAK are meta-GGAs, and HSE06 is a screened hybrid. A quadrupole coupling, as NMR sees it, is C_Q = eQV_zz/h, where V_zz is the largest principal value in size of the electric field gradient at the nucleus, with the atoms at rest and no spin. η is that tensor's asymmetry, from 0 to 1, and near 1 the sign of C_Q means little. Q is 2.85783 for ²H, −25.58 for ¹⁷O, 772 for ¹¹⁵In, 107 for ⁷¹Ga and 122 for ⁶⁷Zn, in mb (Pyykkö, Mol. Phys. 116, 1328, 2018), the last good to 8%. The cores are frozen, so their polarisation is left out. The atoms described are any H, any hydroxyl's O, the nearest metal to any H on metal and, where electrons are trapped, the nearby metal or pair of metals whose spheres gain most s electrons in r²SCAN. Beside an H, those must also match the metals that hold the electrons in our DFT code. If that leaves no O or no metal, the most changed one is added, which is that within 4 Å whose 1s level the defect moves most, up or down. In, Ga and Zn count as bonded to O within 2.65, 2.35 and 2.5 Å, and to H within 2.45, 2.2 and 2.25, and H to O within 1.3.", "film's_making": "The film is modelled by 7 cubic, periodic and stoichiometric cells of 180 atoms, with no surface and no hydrogen of their own. A learned potential cooled each from a melt, at 30 K/ps from 1,900 to 700 K, at no pressure. Most compositions were cooled more slowly, but those like this one then tend to crystallise. 5 more of this film's cells were dropped for beginning to crystallise. r²SCAN relaxed the cells to zero pressure, though a cube keeps a shear stress of about 1 GPa, and aged them: it put a vacancy (neutral, and +2) or a proton at each O, or a hydride beside each metal atom, relaxed, undid that and relaxed again, and kept any form that was over 0.04 eV lower with no O–O or metal–metal bond. A wider search can still find lower ones. A sputtered or ALD film isn't made so, and its structure may differ.", "known_errors": "Against PySCF's r²SCAN with all electrons in 11 small molecules, the gradients at In, Ga and Zn were on average 10 to 12% too small with the usual potentials, and 2 to 4% with semicore ones, which free the next s and p shells. With either they were about 4% too small at O, and 3% too large at H. In four cells of amorphous InGaZnO₄, semicore potentials raised In's by 10%, Ga's by 9% and Zn's by 4%. No value here is corrected for that. In five defects' cells with the usual potentials, a cutoff of 600 eV or four k-points moved an element's in r²SCAN by under 1% on average. No larger cell was tried, and no second code has repeated a film.", "lab_check": "Against seven measured couplings of Zn, Ga and O in crystalline oxides and hydroxides, r²SCAN's median miss was 20%, which misses our bar of 15%, LAK's 20% and HSE06's 18%. r²SCAN's were 20 to 26% too small at three Ga, 43% at the one Zn, and up to 17% too large at three O. With semicore potentials, which we tried afterwards, its median miss was 18%. We found none at In or H, or in a film.", "series": "Quadrupole couplings: single H atoms in oxygen vacancies in amorphous In₂O₃", "cell": {"name": "cell 1, site 159", "atoms_with_no_defect": "In72 O108", "side_Å": 13.46, "film's_density_g/cm³": 6.77}, "charge": "−1", "hydrogen_is": "H on metal", "metals_about_the_vacant_site_in_the_perfect_film": "In3", "atoms_within_4_Å_of_the_defect_or_described_below,_by_their_numbers_in_this_cell,_xyz_in_Å": "the vacant site: 1.03 1.54 2.73; H 179: 0.00 0.00 0.00; In 2: 2.31 1.29 3.31; In 59: -1.68 0.48 -0.55; In 16: 0.57 3.31 2.18; In 56: 1.85 0.61 -0.13; In 47: -0.90 0.50 3.52; O 76: -1.90 0.10 1.65; O 109: 1.04 0.87 -2.13; O 161: 3.24 1.39 1.35; O 98: 0.75 0.23 5.09; O 92: 2.33 -1.45 0.24; In 52: -1.37 -2.01 1.42; O 170: 1.34 2.70 -0.11; O 145: 2.87 -0.74 3.64; O 149: -0.05 -1.34 2.92; O 83: -1.55 -0.13 -2.69; O 72: -1.78 2.34 3.98; O 91: 3.24 2.10 4.99; O 85: -2.68 -1.89 -0.26; O 116: -0.08 -2.56 -2.08; O 118: 0.12 4.51 3.93; In 14: 0.31 -0.90 -3.25; O 154: -1.28 3.59 1.30; O 128: -1.71 2.67 -1.35; O 106: 1.93 4.84 1.62; In 10: 0.32 2.98 -2.09; In 12: 1.07 -1.85 4.55; O 136: -0.29 -3.74 0.92; In 39: 3.35 3.57 0.37; O 88: -3.73 0.90 -0.68; In 20: 2.09 1.13 6.51; In 29: -1.01 3.62 5.46", "about_this_form": ["A wider search in r²SCAN has since found a lower form at this site and charge.", "Its H is bonded as at charge +1, and metals nearby trap the two further electrons. Except in Ga-rich films with no In, such forms nearly always lie over their site's form at +1 in HSE06, even with the Fermi level at the conduction edge."], "nuclei": [{"nucleus": "²H of atom 179", "is": "an H on metal", "neighbours_(and_how_many_O_each_metal_has)": "In at 1.83 Å (5 O), In at 1.96 Å (5 O); nearest O at 2.52 and 2.53 Å", "C_Q_MHz": {"r²SCAN": 0.063, "LAK": 0.066, "HSE06": 0.065}, "η": {"r²SCAN": 0.23, "LAK": 0.23, "HSE06": 0.23}}, {"nucleus": "¹⁷O of atom 76", "is": "the most changed O within 4 Å", "neighbours_(and_how_many_O_each_metal_has)": "In at 2.16 Å (5 O), In at 2.19 Å (5 O), In at 2.24 Å (5 O)", "from_the_defect_Å": 2.52, "in_the_perfect_film": "In at 2.02 Å (5 O), In at 2.10 Å (6 O), In at 2.16 Å (5 O)", "moved_from_there_Å": 1.67, "in_the_perfect_film_in_r²SCAN": {"C_Q_MHz": 4.58, "η": 0.18}, "C_Q_MHz": {"r²SCAN": 4.33, "LAK": 4.11, "HSE06": 4.6}, "η": {"r²SCAN": 0.6, "LAK": 0.57, "HSE06": 0.62}}, {"nucleus": "¹¹⁵In of atom 59", "is": "the nearest metal to an H on metal", "neighbours": "O at 2.09, 2.23, 2.24, 2.34 and 2.58 Å; H at 1.83 Å; nearest metal In at 3.19 Å", "from_the_defect_Å": 1.83, "in_the_perfect_film": "O at 2.02, 2.07, 2.11, 2.29 and 2.60 Å; nearest metal In at 3.20 Å", "moved_from_there_Å": 0.53, "in_the_perfect_film_in_r²SCAN": {"C_Q_MHz": -315, "η": 0.98}, "C_Q_MHz": {"r²SCAN": 321, "LAK": 319, "HSE06": 335}, "η": {"r²SCAN": 0.9, "LAK": 0.9, "HSE06": 0.86}}, {"nucleus": "¹¹⁵In of atom 2", "is": "a metal with a share of the trapped electrons", "neighbours": "O at 2.08, 2.13, 2.17 and 2.59 Å; nearest metal In at 2.89 Å", "from_the_defect_Å": 1.43, "in_the_perfect_film": "O at 2.00, 2.05, 2.18, 2.23 and 2.50 Å; nearest metal In at 3.34 Å", "moved_from_there_Å": 0.87, "s_electrons_gained_in_r²SCAN": 0.1, "in_the_perfect_film_in_r²SCAN": {"C_Q_MHz": -390, "η": 0.17}, "C_Q_MHz": {"r²SCAN": 245, "LAK": 247, "HSE06": 258}, "η": {"r²SCAN": 0.68, "LAK": 0.76, "HSE06": 0.71}}, {"nucleus": "¹¹⁵In of atom 16", "is": "a metal with a share of the trapped electrons", "neighbours": "O at 2.07, 2.12, 2.17 and 2.50 Å; nearest metal In at 2.89 Å", "from_the_defect_Å": 1.9, "in_the_perfect_film": "O at 2.06, 2.09, 2.09, 2.13 and 2.33 Å; nearest metal In at 3.33 Å", "moved_from_there_Å": 0.22, "s_electrons_gained_in_r²SCAN": 0.09, "in_the_perfect_film_in_r²SCAN": {"C_Q_MHz": 102, "η": 0.13}, "C_Q_MHz": {"r²SCAN": -157, "LAK": -171, "HSE06": -168}, "η": {"r²SCAN": 0.97, "LAK": 0.92, "HSE06": 0.94}}], "other_atoms_within_4_Å": {"columns": "the atom (and its neighbours), its distance from the defect in Å, C_Q in MHz in the perfect film in r²SCAN, the same here in r²SCAN, LAK and HSE06, and η here in r²SCAN", "rows": ["In 56 (5 O and 1 H, was 6 O) 1.96 271 293 290 310 0.38", "In 47 (5 O) 2.33 196 -229 -227 -242 0.80", "O 109 (In4) 2.53 -1.36 -0.76 -0.81 0.74 0.85", "O 161 (In4) 2.61 2.20 -2.15 1.99 -2.22 0.98", "O 98 (In4, was In3) 2.72 3.83 3.72 3.49 3.92 0.52", "O 92 (In3) 2.75 4.64 4.27 3.95 4.47 0.37", "In 52 (5 O) 2.82 149 257 255 272 0.05", "O 170 (In4) 3.01 -1.21 -1.05 -1.02 -1.16 0.50", "O 145 (In4) 3.07 2.09 2.88 2.71 2.96 0.05", "O 149 (In3) 3.08 5.74 3.77 3.38 4.06 0.51", "O 83 (In3) 3.11 3.90 5.22 4.82 5.54 0.48", "O 72 (In3) 3.18 4.80 4.50 4.18 4.75 0.46", "O 91 (In3) 3.21 5.29 4.62 4.23 4.92 0.79", "O 85 (In4) 3.28 3.40 3.87 3.59 4.12 0.66", "O 116 (In3) 3.30 4.52 4.84 4.49 5.09 0.58", "O 118 (In3) 3.32 4.35 4.24 3.73 4.61 0.72", "In 14 (6 O) 3.39 237 275 271 287 0.48", "O 154 (In3) 3.40 5.22 5.53 5.07 5.82 0.29", "O 128 (In4) 3.45 4.73 3.67 3.41 3.88 0.60", "O 106 (In4) 3.59 2.43 2.49 2.34 2.58 0.09", "In 10 (6 O) 3.66 -181 118 117 123 0.98", "In 12 (6 O) 3.85 262 -288 -287 -304 0.89", "O 136 (In3) 3.86 3.91 4.01 3.62 4.30 0.27", "In 39 (6 O) 3.88 180 -153 152 -160 1.00", "O 88 (In4) 3.90 3.08 2.66 2.39 2.88 0.29", "In 20 (6 O) 3.95 104 22 22 23 0.41", "In 29 (5 O) 3.99 297 315 311 333 0.07"]}, "run_times": ["r²SCAN ground state, with core levels and field gradients, in VASP, 2 runs (180 atoms): 620 to 623 s each on 16 vCPUs (AMD EPYC, Intel Xeon).", "LAK ground state, with core levels and field gradients, in VASP (180 atoms): 976 s on 16 vCPUs (AMD EPYC).", "HSE06 ground state, with core levels and field gradients, in VASP (180 atoms): 3,221 s on 16 vCPUs (Intel Xeon)."]}